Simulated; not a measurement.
{"molecule": "Pt(C2H4)(CO)3", "what": "The cross section and rate for the ionisation of tricarbonyl(ethylene)platinum by electrons, with its polarisability, in the gas", "formula": "C5H4O3Pt", "ligands": {"C2H4": "ethylene", "CO": "carbonyl"}, "about": "Each species is calculated as one molecule in vacuum, in its lowest form found. Molecules are chosen to fill series, and some have never been made.", "series": ["The ions of M(C2H4)(CO)3, in the gas", "The ions of Pt(CO)3L (L neutral), in the gas"], "method": {"structure": "The lowest form found of the neutral, a singlet, from starts that the learned potential OrbMol-v2 proposed. It was relaxed in ωB97X-D3(BJ), in PySCF.", "cross_section": "The binary-encounter-Bethe (BEB) model of Kim and Rudd (Phys. Rev. A 50, 3954), a formula with no fitted constant, on the binding and kinetic energies of Hartree–Fock orbitals from PySCF 2.15.1. Those are in def2-TZVP. The level with the largest share (90%) of the orbital that ωB97X-D3(BJ)'s ion lacks is moved to ωB97M-V's vertical ionisation energy, as is any that lies above that, and the others keep Hartree–Fock's energies, which are often too deep. The rates depend strongly on those levels, so they're rougher than the peak. It's the total over all the ions that a collision gives, but leaves out excitation followed by autoionisation. Orbitals of like energies are listed together. Atoms beyond Ne have that basis uncontracted, and SBKJC core potentials, after Huo and Kim (Chem. Phys. Lett. 319, 576). Ionisation from those cores is left out.", "on_G₀W₀'s_levels": "The same sum, on ωB97X-D3(BJ)'s orbitals in that basis, with their binding energies from PySCF's G₀W₀ (density-fitted, by analytic continuation), and with no level moved. Each estimates a band of the photoelectron spectrum, without spin–orbit coupling, though beyond about 20 eV a real band often breaks up into satellites. Levels that DFT puts deeper than 40 eV only keep DFT's energies, and are marked so. A level's make-up is Löwdin's, in the free atoms' orbitals.", "dipole_and_polarisability": "ωB97M-V without its VV10 term, in PySCF, with all electrons in x2c-TZVPPall and diffuse functions. The polarisability is the electronic part alone, from the dipole in small static fields."}, "checks_against_measurements": ["On 1 measured peak cross section of a transition metal's compound, BEB on Hartree–Fock's levels is off by 0.30 Å² (2.0%), but that is too few to judge. BEB on G₀W₀'s levels is off by 9.7%.", "The rates, and the cross sections away from the peak, aren't checked.", "On 23 measured first photoelectron bands of transition metals' compounds (mostly closed shells), G₀W₀ is off by a mean of 0.25 eV (2.6%) and at most 0.7 eV, which passes the limit of 5% that was set beforehand. Their deeper levels aren't checked.", "On 16 measured polarisabilities (of hydrides, halides, three metallocenes and OsO4), ωB97M-V is off by a mean of 0.31 Å³ (3.6%), which passes the limit of 6% that was set beforehand, as do its trends. It had no case like this one, so this counts as unchecked."], "vertical_ionisation_energy_eV": {"ωB97M-V": 8.5, "PBE0-D3(BJ)": 8.56, "r²SCAN-D4": 8.58, "B2GP-PLYP-D3(BJ)": 8.73}, "Hartree–Fock_orbitals_[binding_eV,kinetic_eV,electrons]": [[9.1, 46.5, 2, "moved to the ionisation energy"], [9.5, 50.1, 2], [9.9, 53.4, 2], [12.4, 60.0, 4], [13.3, 41.4, 2], [14.6, 29.1, 2], [16.7, 35.2, 2], [17.4, 51.9, 12], [18.2, 29.8, 2], [18.4, 51.2, 4], [19.1, 50.2, 2], [22.0, 68.4, 4], [22.4, 61.2, 2], [22.5, 33.8, 2], [28.9, 38.9, 2], [41.0, 77.7, 6], [71.5, 63.8, 6], [121.5, 49.0, 2], [308.7, 436.1, 10], [562.0, 794.4, 6]], "BEB_cross_section_Å²": {"10 eV": 0.293, "12 eV": 1.03, "15 eV": 2.42, "20 eV": 5.34, "30 eV": 11.1, "50 eV": 16.4, "70 eV": 18.0, "100 eV": 18.1, "200 eV": 15.2, "500 eV": 9.3, "1000 eV": 5.74}, "its_peak": {"eV": 86, "Å²": 18.2}, "BEB_rate_coefficient_for_Maxwellian_electrons_m³_per_s": {"kT = 2 eV": {"value": 5.2e-16, "with_the_methods'_highest_and_lowest_ionisation_energies": [4.8e-16, 5.2e-16]}, "kT = 3 eV": {"value": 3.6e-15, "with_the_methods'_highest_and_lowest_ionisation_energies": [3.4e-15, 3.6e-15]}, "kT = 5 eV": {"value": 2.1e-14, "with_the_methods'_highest_and_lowest_ionisation_energies": [2.1e-14, 2.1e-14]}, "kT = 10 eV": {"value": 1.1e-13, "with_the_methods'_highest_and_lowest_ionisation_energies": [1.1e-13, 1.1e-13]}}, "on_G₀W₀'s_levels": {"G₀W₀_levels_[binding_eV,kinetic_eV,electrons,make-up]": [[8.4, 50.5, 2, "41% Pt 5d, 34% C 2p"], [8.8, 52.2, 4, "46% Pt 5d, 24% C 2p"], [10.8, 60.4, 4, "81% Pt 5d"], [12.1, 40.8, 2, "60% C 2p, 32% Pt 5d"], [13.5, 29.8, 2, "50% C 2p, 45% H 1s"], [15.2, 35.4, 2, "63% C 2p, 23% H 1s"], [15.9, 53.3, 16, "54% O 2p, 29% C 2p"], [16.6, 29.3, 2, "60% C 2p, 22% H 1s"], [16.7, 55.8, 2, "45% O 2p, 21% C 2p"], [19.0, 67.1, 4, "44% O 2p, 24% C 2s"], [19.2, 56.1, 2, "30% C 2s, 27% O 2p"], [20.0, 34.6, 2, "35% C 2s, 35% H 1s"], [24.8, 39.6, 2, "64% C 2s, 21% H 1s"], [34.8, 78.9, 6, "57% O 2s"], [64.2, 64.4, 6, "98% Pt 5p", "DFT's"], [110.1, 50.2, 2, "96% Pt 5s", "DFT's"], [282.2, 435.5, 10, "99% C 1s", "DFT's"], [525.3, 793.7, 6, "100% O 1s", "DFT's"]], "BEB_cross_section_Å²": {"10 eV": 0.551, "12 eV": 1.56, "15 eV": 3.38, "20 eV": 7.45, "30 eV": 14.1, "50 eV": 19.8, "70 eV": 21.4, "100 eV": 21.2, "200 eV": 17.5, "500 eV": 10.6, "1000 eV": 6.53}, "its_peak": {"eV": 82, "Å²": 21.5}, "BEB_rate_coefficient_for_Maxwellian_electrons_m³_per_s": {"kT = 2 eV": 7.8e-16, "kT = 3 eV": 5.2e-15, "kT = 5 eV": 2.9e-14, "kT = 10 eV": 1.5e-13}, "agreement": "Its first level, at 8.41 eV, is 2% below ωB97M-V's vertical ionisation energy without its spin–orbit shift. Its peak is 18% above that on Hartree–Fock's levels, and its rate at kT = 3 eV is 45% above theirs."}, "in_ωB97M-V": {"dipole_moment_D": 2.07, "mean_polarisability_Å³": 16.0}, "atoms_in_ωB97X-D3(BJ)_Å": "Pt 0.000 0.000 0.000; C 2.122 -0.875 0.257; C 2.025 0.229 1.089; H 1.998 -1.883 0.659; H 2.624 -0.801 -0.711; H 1.822 0.101 2.155; H 2.447 1.191 0.790; C -1.049 0.882 1.386; O -1.682 1.382 2.192; C 0.290 1.151 -1.593; O 0.391 1.811 -2.515; C -0.847 -1.706 -0.418; O -1.365 -2.695 -0.650", "run_times": ["ωB97X-D3(BJ) relaxations of a neutral species, with its vibrations, and its single points in four functionals and with spin–orbit coupling, and its ions at that structure, its Hartree–Fock orbitals and its dipole in small fields, in PySCF (13 atoms): 960 s on 8 vCPUs (Intel Xeon).", "ωB97X-D3(BJ) single points of a neutral and its cation, with the neutral's Hartree–Fock orbitals and G0W0 levels, in PySCF (13 atoms): 163 s on 8 vCPUs (AMD EPYC)."]}